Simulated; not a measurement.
{"material": "amorphous SiO₂/largely crystalline HfO₂ with an oxide layer of 50% Hg and 50% Zr", "family": "dipole layers between amorphous silica and largely crystalline hafnia", "design": {"dopant": "Zr", "codopant": "Hg", "share": 50}, "added_cations_1e14_per_cm2": {"Hg": 3.63, "Zr": 3.63}, "method": "Learned potentials made this structure. NEP89 quenched the two films, and PET-MAD relaxed them, and then, with every mass set to 25 u, melted the middle of the stack at 5000 K, held it at 3200 K for 4.5 ps, cooled it to 1400 K in 9 ps and then to 100 K, and relaxed it. r²SCAN at 500 eV (PAW, Γ point, dipole correction) then relaxed it for up to 12 steps, towards 0.12 eV/Å. Atoms tagged 0 stayed where the potentials put them, and those tagged 2 moved as one body. The undoped stacks' and crystalline oxides' values were calculated beforehand in the DFT code, with the same PAW files. A threshold shift is the vacuum step of a blank, which is the same stack with a layer of HfO₂, less this stack's.", "check_against_measurements": "This method missed its check: for six elements, differences between mean shifts were 0.32 V off, where 0.25 was allowed and predicting no change gives 0.44. That supports a large change's direction, and not its size. The other quantities are unchecked. No measured shift was compared for Hg. No measured shift was compared for Zr.", "limits": "There is no silicon channel, gate metal or fixed charge, and the layer was put at the interface by hand. The potentials have no explicit long-range electrostatics. PET-MAD's energies favour large dipoles more than r²SCAN's do, so it probably exaggerates differences between layers. The slab's free faces can set its gap. The melt's height is fixed by an assumed volume for each oxide, which the added thickness mostly repeats.", "note": "This is one small glass. Its step scatters from glass to glass by 0.6 to 1.2 V, depending on the layer, so only the mean of many is a prediction. A state's shares are as the DFT code divides it among the atoms, and another division would give other shares.", "zero_of_the_shifts": "The blank only adds HfO₂ to HfO₂, which should shift nothing, yet its vacuum step lies 0.26 ± 0.05 V from that of the stack with no layer, for an unknown cause. So the zero of these shifts is unsure by about that much, and those from the blank were mostly more negative than the measured ones.", "r2SCAN": {"vacuum_step_hafnia_less_silica_eV": -0.753, "slab_gap_eV": 1.486, "highest_filled_state_shares": {"Si": 0.0, "O": 0.9, "Hf": 0.04, "Zr": 0.01, "Hg": 0.05}, "lowest_empty_state_shares": {"Si": 0.03, "O": 0.5, "Hf": 0.01, "Zr": 0.01, "Hg": 0.45}, "threshold_shift_V": -1.268, "largest_force_left_eV_per_angstrom": 0.084, "dopants": {"Hg": {"effective_coordination_number": 3.19, "oxygen_bond_angstrom": 2.161, "share_of_its_oxygens_on_Si": 0.45, "share_of_its_oxygens_on_Hf": 0.64}, "Zr": {"effective_coordination_number": 5.62, "oxygen_bond_angstrom": 2.105, "share_of_its_oxygens_on_Si": 0.32, "share_of_its_oxygens_on_Hf": 0.73}}, "Si_O_Si_bridges": 41, "oxygens_on_one_Si": 14, "O_O_bonds": 0}, "structure_from_the_learned_potentials": {"cell_angstrom": [10.5, 10.5, 29.0], "elements": "Si O O Si O O Si O O O O O O O O O O O Si Si O Si O O O O Si Si O O Si O O Si Si O Si O Si Si O O O O Si Si O O O O O O O Si Si O O O Si Si Si O O Si O O O Si O O O Si O Hf Hf O Hf O O O Hf O O Hf O O O O O O Hf Hf Hf O O O O Hf O Hf Hf O O Hf Hf O O Hf O Hf Hf O Hf O Hf O Hf O O O O O Hf O O Hf O O O Hf O O O O O O O O O O O Hf O Hf O O O Zr O Zr Zr O O Zr Hg Hg Hg O Hg O O O O O", "tags": "11011001011100100110111101100100010001010000011110010010001101101000101011122212211221222112121122221112122112222112111122112212112121122122111211111111111111111111", "positions_angstrom": [[3.828, 7.762, 13.818], [3.474, 6.832, 9.844], [6.627, 9.704, 5.546], [10.445, 1.135, 11.114], [8.918, 8.037, 14.022], [6.718, 4.893, 7.74], [4.509, 2.993, 8.453], [5.904, 2.882, 9.265], [7.6, 8.615, 7.837], [2.582, 7.932, 14.838], [5.373, 5.5, 11.508], [6.538, 0.394, 14.689], [5.556, 5.339, 5.402], [1.045, 4.351, 6.063], [3.898, 9.548, 9.954], [8.348, 3.036, 8.403], [1.243, 9.675, 5.677], [7.569, 4.774, 10.254], [0.769, 5.002, 12.233], [0.204, 8.68, 6.453], [3.468, 8.005, 12.203], [4.974, 10.42, 14.555], [4.567, 6.319, 14.239], [9.266, 7.986, 9.878], [4.457, 6.346, 7.522], [4.303, 0.861, 13.42], [3.106, 8.215, 10.62], [7.862, 9.688, 6.622], [9.864, 2.401, 6.366], [1.397, 1.823, 10.75], [4.021, 10.445, 8.562], [7.293, 3.114, 5.954], [2.915, 6.08, 5.429], [0.609, 3.089, 9.994], [3.371, 5.82, 8.585], [4.822, 3.277, 6.873], [7.117, 3.914, 8.983], [9.987, 0.925, 12.669], [1.555, 5.878, 6.319], [6.832, 5.988, 11.068], [3.652, 4.265, 9.002], [3.831, 10.454, 5.442], [1.917, 5.953, 7.9], [3.85, 1.557, 8.652], [6.113, 4.17, 6.401], [3.373, 2.185, 13.571], [6.775, 7.254, 10.048], [10.254, 6.242, 12.478], [4.226, 0.097, 15.946], [1.891, 1.73, 6.295], [5.171, 9.845, 7.581], [1.49, 8.382, 10.402], [8.015, 0.734, 7.111], [0.844, 2.901, 6.799], [8.945, 6.51, 13.397], [9.223, 9.119, 5.944], [2.683, 10.059, 7.727], [0.941, 3.118, 8.413], [0.131, 8.85, 9.659], [7.728, 8.441, 9.481], [2.395, 0.167, 6.24], [0.81, 4.547, 10.653], [6.112, 2.73, 11.864], [8.362, 2.306, 6.932], [7.385, 9.78, 10.331], [4.749, 7.971, 5.523], [0.517, 7.113, 6.061], [4.431, 6.442, 5.908], [9.647, 2.418, 10.457], [0.293, 8.938, 8.06], [7.659, 6.323, 12.426], [5.069, 9.499, 5.982], [7.619, 9.776, 17.432], [3.911, 0.617, 17.808], [0.086, 2.237, 14.312], [3.865, 9.182, 21.778], [4.982, 7.434, 22.067], [6.347, 0.431, 23.539], [10.337, 3.781, 19.93], [3.863, 5.687, 21.779], [4.98, 0.432, 22.064], [2.538, 2.038, 17.704], [8.517, 2.56, 14.97], [7.646, 9.176, 23.168], [3.865, 2.185, 21.777], [7.842, 0.587, 19.941], [9.115, 5.68, 21.779], [6.391, 2.177, 21.581], [8.79, 0.426, 23.59], [4.43, 4.452, 17.355], [5.694, 6.094, 16.418], [2.397, 9.181, 23.172], [3.012, 8.924, 19.754], [3.541, 3.934, 23.591], [7.506, 7.754, 19.615], [4.876, 3.987, 19.904], [8.79, 3.925, 23.589], [4.98, 3.935, 22.065], [8.795, 7.428, 23.596], [7.642, 2.176, 23.165], [6.868, 9.526, 19.359], [2.785, 0.563, 19.835], [8.944, 5.527, 14.678], [2.394, 2.183, 23.167], [8.809, 8.55, 16.102], [1.098, 3.933, 23.541], [9.117, 9.176, 21.778], [0.673, 5.616, 19.04], [9.124, 10.49, 15.458], [10.234, 7.428, 22.07], [10.23, 3.928, 22.065], [1.146, 9.171, 21.588], [7.645, 5.677, 23.168], [2.702, 9.363, 17.814], [8.844, 2.223, 19.545], [3.546, 7.435, 23.598], [2.07, 7.665, 16.763], [7.214, 7.303, 16.232], [4.923, 9.986, 19.286], [5.781, 1.642, 17.636], [6.393, 9.174, 21.584], [6.353, 7.428, 23.541], [1.693, 2.24, 19.543], [1.406, 5.763, 17.102], [6.348, 3.931, 23.539], [2.394, 5.683, 23.171], [8.451, 2.457, 17.577], [1.141, 2.176, 21.583], [9.962, 6.932, 19.97], [8.055, 5.918, 19.666], [6.392, 5.678, 21.583], [4.02, 3.42, 14.493], [1.143, 5.677, 21.585], [7.589, 3.853, 19.681], [2.289, 4.339, 19.356], [3.541, 0.434, 23.589], [9.114, 2.176, 21.775], [6.225, 5.779, 18.455], [1.103, 7.428, 23.546], [1.099, 0.433, 23.54], [6.865, 4.323, 16.397], [6.075, 3.593, 18.283], [4.491, 7.492, 20.026], [10.231, 0.427, 22.066], [1.976, 1.725, 14.252], [0.236, 3.716, 13.084], [2.239, 5.496, 12.662], [7.606, 1.028, 16.382], [3.329, 2.988, 12.176], [4.053, 4.755, 12.792], [3.93, 5.685, 19.068], [0.225, 3.329, 15.987], [9.229, 5.388, 18.017], [8.947, 4.352, 16.292], [6.635, 0.985, 11.03], [8.288, 9.974, 13.126], [2.49, 3.892, 16.299], [0.027, 1.117, 19.593], [7.283, 2.815, 13.424], [10.255, 10.285, 10.294], [0.062, 8.105, 16.747], [4.989, 8.882, 14.078], [2.118, 7.148, 19.17], [4.04, 6.942, 17.216]]}, "structure_after_r2SCAN": {"cell_angstrom": [10.5, 10.5, 29.0], "elements": "Si O O Si O O Si O O O O O O O O O O O Si Si O Si O O O O Si Si O O Si O O Si Si O Si O Si Si O O O O Si Si O O O O O O O Si Si O O O Si Si Si O O Si O O O Si O O O Si O Hf Hf O Hf O O O Hf O O Hf O O O O O O Hf Hf Hf O O O O Hf O Hf Hf O O Hf Hf O O Hf O Hf Hf O Hf O Hf O Hf O O O O O Hf O O Hf O O O Hf O O O O O O O O O O O Hf O Hf O O O Zr O Zr Zr O O Zr Hg Hg Hg O Hg O O O O O", "tags": "11011001011100100110111101100100010001010000011110010010001101101000101011122212211221222112121122221112122112222112111122112212112121122122111211111111111111111111", "positions_angstrom": [[4.186, 7.733, 13.62], [3.459, 6.841, 9.816], [6.627, 9.704, 5.546], [10.512, 1.134, 11.063], [9.373, 8.159, 13.694], [6.718, 4.893, 7.74], [4.509, 2.993, 8.453], [5.902, 2.892, 9.259], [7.6, 8.615, 7.837], [2.995, 8.08, 14.632], [5.512, 5.56, 11.467], [7.027, 0.336, 14.196], [5.556, 5.339, 5.402], [1.045, 4.351, 6.063], [3.94, 9.56, 9.936], [8.348, 3.036, 8.403], [1.243, 9.675, 5.677], [7.654, 4.791, 10.209], [1.009, 4.836, 12.251], [0.204, 8.68, 6.453], [3.631, 7.988, 12.09], [5.451, 10.34, 14.21], [4.867, 6.279, 14.06], [9.287, 8.029, 9.911], [4.457, 6.346, 7.522], [4.624, 0.737, 13.128], [3.146, 8.231, 10.58], [7.862, 9.688, 6.622], [9.864, 2.401, 6.366], [1.492, 1.71, 10.646], [4.021, 10.445, 8.562], [7.293, 3.114, 5.954], [2.915, 6.08, 5.429], [0.757, 3.057, 10.0], [3.371, 5.82, 8.585], [4.822, 3.277, 6.873], [7.117, 3.914, 8.983], [10.068, 0.836, 12.578], [1.555, 5.878, 6.319], [6.971, 6.025, 11.034], [3.652, 4.265, 9.002], [3.831, 10.454, 5.442], [1.917, 5.953, 7.9], [3.85, 1.557, 8.652], [6.113, 4.17, 6.401], [3.58, 1.985, 13.355], [6.82, 7.274, 10.004], [10.524, 6.142, 12.253], [4.878, 0.07, 15.667], [1.891, 1.73, 6.295], [5.171, 9.845, 7.581], [1.527, 8.47, 10.408], [8.015, 0.734, 7.111], [0.844, 2.901, 6.799], [9.283, 6.583, 13.181], [9.223, 9.119, 5.944], [2.683, 10.059, 7.727], [0.941, 3.118, 8.413], [0.16, 8.885, 9.653], [7.755, 8.468, 9.476], [2.395, 0.167, 6.24], [1.137, 4.463, 10.649], [6.186, 2.909, 11.8], [8.362, 2.306, 6.932], [7.373, 9.792, 10.401], [4.749, 7.971, 5.523], [0.517, 7.113, 6.061], [4.431, 6.442, 5.908], [9.767, 2.484, 10.482], [0.293, 8.938, 8.06], [7.904, 6.414, 12.311], [5.069, 9.499, 5.982], [8.017, 9.971, 17.054], [4.357, 0.766, 17.453], [0.318, 1.935, 14.319], [4.373, 9.363, 21.384], [5.49, 7.614, 21.673], [6.855, 0.612, 23.145], [10.83, 3.932, 19.546], [4.371, 5.868, 21.384], [5.488, 0.613, 21.67], [3.017, 2.202, 17.306], [8.797, 2.692, 14.694], [8.154, 9.357, 22.774], [4.373, 2.366, 21.382], [8.316, 0.742, 19.575], [9.623, 5.86, 21.385], [6.899, 2.358, 21.187], [9.298, 0.607, 23.195], [4.913, 4.641, 17.016], [6.165, 6.301, 16.101], [2.905, 9.362, 22.777], [3.459, 9.106, 19.41], [4.049, 4.115, 23.197], [7.999, 7.943, 19.23], [5.368, 4.154, 19.535], [9.298, 4.106, 23.194], [5.488, 4.116, 21.67], [9.303, 7.609, 23.201], [8.15, 2.357, 22.771], [7.323, 9.692, 19.006], [3.242, 0.755, 19.444], [9.353, 5.681, 14.494], [2.902, 2.364, 22.772], [9.272, 8.793, 15.765], [1.606, 4.114, 23.146], [9.624, 9.357, 21.384], [1.13, 5.767, 18.696], [9.668, 10.799, 15.257], [10.742, 7.609, 21.676], [10.738, 4.109, 21.671], [1.653, 9.352, 21.193], [8.153, 5.858, 22.774], [3.15, 9.537, 17.473], [9.296, 2.384, 19.191], [4.054, 7.616, 23.203], [2.484, 7.809, 16.522], [7.652, 7.566, 15.868], [5.384, 10.206, 18.949], [6.173, 1.843, 17.225], [6.901, 9.355, 21.189], [6.861, 7.609, 23.147], [2.15, 2.423, 19.136], [1.8, 5.874, 16.721], [6.856, 4.112, 23.145], [2.902, 5.864, 22.776], [8.709, 2.61, 17.26], [1.649, 2.357, 21.189], [10.451, 7.115, 19.591], [8.514, 6.096, 19.319], [6.9, 5.859, 21.188], [4.248, 3.19, 14.315], [1.651, 5.858, 21.191], [8.071, 4.031, 19.352], [2.771, 4.513, 18.977], [4.048, 0.615, 23.195], [9.622, 2.356, 21.381], [6.715, 5.958, 18.116], [1.611, 7.608, 23.152], [1.607, 0.614, 23.146], [7.307, 4.531, 16.041], [6.57, 3.778, 17.917], [4.958, 7.691, 19.642], [10.738, 0.608, 21.671], [2.213, 1.436, 13.997], [0.456, 3.549, 13.046], [2.468, 5.344, 12.748], [7.871, 1.196, 16.031], [3.497, 2.856, 11.995], [4.277, 4.582, 12.692], [4.418, 5.849, 18.72], [0.556, 3.214, 15.848], [9.692, 5.514, 17.693], [9.406, 4.423, 16.02], [6.549, 1.083, 10.999], [8.401, 9.715, 12.544], [2.884, 4.087, 15.972], [0.49, 1.296, 19.184], [7.566, 2.992, 13.187], [10.204, 10.34, 10.172], [0.476, 8.292, 16.46], [5.44, 8.794, 13.736], [2.569, 7.32, 18.774], [4.488, 7.116, 16.907]]}, "run_times": ["melt and quench of 2 cells with the learned potential PET-MAD, 64 runs (164 atoms): 2,432 to 6,068 s each on 4 vCPUs (AMD EPYC, Intel Xeon).", "r²SCAN relaxation, 117 runs (164 atoms): 139 to 2,108 s each on 16 vCPUs (AMD EPYC, Intel Xeon).", "HSE06 single point, 2 runs (164 atoms): 415 to 482 s each on 16 vCPUs (AMD EPYC)."]}